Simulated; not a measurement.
{"formula": "Mn(OH)2", "space_group": "P-3m1", "property": "orbital make-up of the electronic states", "method": {"name": "r²SCAN+U+rVV10 (U = 1.7 eV on Mn), with Löwdin's projections of the states", "program": "our DFT code", "known_error": "In our tests on eleven compounds of Cr to Ni, VASP's U, which acts on other orbitals than our DFT code's, gave the d states 1 to 9 points more of the valence edge, in one made the lowest empty state another band's, and moved the d states' centre up by up to 0.4 eV and the anion's p down by up to 0.6 in the five where those were compared, while another choice of orbitals often changes a share by 10 to 60% of itself."}, "notes": ["Our DFT code projects the states on free atoms' orbitals, made orthogonal by Löwdin's method, and our own script averages over energy, so counts and shares are approximate.", "A shell's centre is the mean energy of the middle 80% of its filled states, over all its element's atoms, and its marks are the means around their 10% and 90% points. Its count includes its share of the bonds, so a formally empty shell has one too.", "What a shell has below the lowest energy that is counted, as in the 2s bands of N, O and F, is left out, so its count can be short.", "Energies are from the valence-band top, and states are counted down to −12 eV. A shell may have gaps between its marks, so its centre is a mean and needn't be a level. Weight in a distant band can pull a mark far out, and the centre too.", "The U lowers the filled states of the shell that it acts on and raises the empty ones, so these figures depend on its size.", "The shares of the highest filled and the lowest empty state are means over any states that are degenerate with them. Those within 0.3 eV can differ, since a flatter band nearby can outweigh that state.", "The remaining notes are on the crystal's structure and ground state.", "In our tests on oxides of divalent Mn or Ni, the gap in r²SCAN with a U was mostly too narrow, by up to 1.8 eV.", "r²SCAN+U+rVV10 can choose the wrong magnetic order, or give one to a crystal that really has none."], "caution": "Some of these results are doubtful; see the notes after them.", "structure": {"cell": {"a": 3.316, "c": 4.593}, "sites": [["Mn", "1a", 0, 0, 0], ["O", "2d", "1/3", "2/3", 0.2344], ["H", "2d", "1/3", "2/3", 0.4444]], "relaxed_in": "r²SCAN+U+rVV10 (U = 1.7 eV on Mn)", "starting_structure": "a calculated one from the Materials Project"}, "values": {"filled_shells": {"Mn 3d": {"electrons_per_atom": 5.2, "centre_eV": -2.28, "lower_mark_eV": -4.9, "upper_mark_eV": -0.3}, "O 2p": {"electrons_per_atom": 5.2, "centre_eV": -4.47, "lower_mark_eV": -7.6, "upper_mark_eV": -1.7}, "H 1s": {"electrons_per_atom": 0.3, "centre_eV": -7.22, "lower_mark_eV": -8.1, "upper_mark_eV": -4.5}}, "shares_within_0.3_eV_of_the_valence_band_top_percent": {"Mn 3d": 55, "O 2p": 41, "H 1s": 1, "the rest": 3}, "shares_within_0.3_eV_of_the_conduction_band_bottom_percent": {"H 1s": 23, "O 2p": 4, "Mn 3d": 1, "the rest": 72}, "shares_of_the_highest_filled_state_percent": {"Mn 3d": 53, "O 2p": 44, "the rest": 2}, "shares_of_the_lowest_empty_state_percent": {"H 1s": 22, "O 2p": 1, "Mn 3d": 1, "the rest": 75}}, "ground_state": {"method": "r²SCAN+U+rVV10", "program": "our DFT code", "energy_above_hull_meV_per_atom": 0, "magnetic_order": "antiferromagnetic"}, "notes_on_the_results": {"notes": ["The rest of the states lies in shells that aren't named, such as most elements' outer s, or in no orbital, as between the atoms. At the conduction-band bottom it is so large that the named shells are a poor description. Most metals' empty p shells aren't projected on, so their neighbours' counts and shares take in part of that weight."]}, "run_times": {"this_property": ["Our DFT code, r²SCAN+U+rVV10 single point with density of states (20 atoms, 5×5×5 k-mesh, 1,210-point k-mesh for the density of states, spin-polarised): 31 s on 16 vCPUs (AMD EPYC)."]}}